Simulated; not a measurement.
{"formula": "Fe3Rh4In", "space_group": "P4/mmm", "property": "electric field gradients and quadrupole couplings", "method": {"name": "r²SCAN", "program": "dft", "known_error": "In our tests on 74 crystals, none a known magnet or with a U, 83 quadrupole couplings lay typically 10% from the measured ones, but small ones can be far off, and in four salts with nearly degenerate d orbitals Fe's Mössbauer splittings were mostly 1.6 to 3 times too large."}, "notes": ["The gradients are for atoms at rest. Vzz is the tensor's principal value of largest size. A coupling is the size of eQVzz/h, for the isotope's tabulated quadrupole moment Q (Stone, IAEA, INDC(NDS)-0833, 2021). A site's number counts its element's sites in the structure's order.", "Spin–orbit coupling is left out, which can move the gradients at and beside In. In our tests it moved some heavy elements' by next to nothing, and Bi's in Bi₂Se₃ by over half.", "The gradients are those of the magnetic state, whose order, uneven filling of the orbitals or slight distortion can give a site a gradient or an asymmetry that the structure's symmetry forbids. Where it makes a site's atoms differ, the largest is given. An NQR line leaves out the hyperfine field of that order, which would split it.", "The remaining notes are on the crystal's structure and ground state.", "r²SCAN puts the magnetic metals Cr, Fe and Co too low in energy beside many of their compounds, so one that has been made can seem unstable, most of all where that element is among its competing phases.", "r²SCAN can give a metal moments that are too large, or that the real one lacks, and can choose the wrong order."], "caution": "Some of these results are doubtful; see the notes after them.", "structure": {"cell": {"a": 4.309, "c": 6.122}, "sites": [["Fe", "1a", 0, 0, 0], ["Fe", "1b", 0, 0, 0.5], ["Fe", "1c", 0.5, 0.5, 0], ["Rh", "4i", 0, 0.5, 0.2354], ["In", "1d", 0.5, 0.5, 0.5]], "relaxed_in": "r²SCAN", "starting_structure": "a calculated one from the Alexandria database"}, "values": {"sites": {"Fe1": {"Vzz_1e21_V_per_m2": 3.68, "asymmetry": 0.0}, "Fe2": {"Vzz_1e21_V_per_m2": 1.4, "asymmetry": 0.0}, "Fe3": {"Vzz_1e21_V_per_m2": 2.1, "asymmetry": 0.0}, "Rh": {"Vzz_1e21_V_per_m2": 0.89, "asymmetry": 0.58}, "In": {"Vzz_1e21_V_per_m2": 0.48, "asymmetry": 0.0, "Vzz_axis": "along c", "isotope": "115In", "quadrupole_coupling_size_MHz": 8.92, "highest_NQR_line_MHz": 1.49}}}, "ground_state": {"method": "r²SCAN", "program": "dft", "energy_above_hull_meV_per_atom": 18, "magnetic_order": "ferromagnetic"}, "notes_on_the_results": {"notes": ["By Löwdin's projections, In's p orbital along the axis of Vzz holds 0.85 electrons, and the two across it 0.88 each on average. These counts move charge from anions to cations, so they compare only between sites with like neighbours, and to about 0.03 electron. In our tests an imbalance of under 0.2 electron followed the gradient poorly.", "At Fe1, Fe2, Fe3 and Rh, a coarser mesh of k-points may change the gradient by up to a quarter, or by 0.04 × 10²¹ V/m² where it is small.", "The remaining notes are on the crystal's structure and ground state.", "The ground state leaves out spin–orbit coupling, which is strong on Rh, and can change or remove the moments, and with them the order and any gap."]}, "run_times": {"this_property": ["r²SCAN single point with electric field gradients, 2 runs (8 atoms, spin-polarised): 31 s (1,694 k-points) and 65 s (3,528 k-points) on 16 vCPUs (AMD EPYC).", "r²SCAN single point (8 atoms, 768 k-points, spin-polarised): 78 s on 4 vCPUs (AMD EPYC).", "Together these used 31 vCPU-minutes."]}}